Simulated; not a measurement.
{"formula": "CaPtGa3", "space_group": "I4mm", "property": "Bader charges", "method": {"name": "r²SCAN, with Bader's analysis of the density", "program": "our DFT code", "known_error": "In our tests on over 100 crystals, our DFT code's and VASP's mean charges of an element differed by 0.01 e in the median, and by about 0.3 e at most, in perchlorates, where our DFT code's match a calculation with all the electrons."}, "notes": ["Sites are numbered by element in the order of the structure's list, and are given only where an element's atoms differ by 0.05 e or more.", "A Bader charge is not an oxidation state: in a salt it's usually smaller, and in an alloy it also counts how the atoms share the space.", "Our own script averages the atoms' charges, and gives any maximum of the density on a bond between two like atoms of a non-metal or metalloid to those atoms.", "Electrons between the atoms, as in an electride, count as an atom's unless the density has a maximum there.", "The values leave out spin–orbit coupling."], "values": {"mean_charges_e": {"Ca": 1.43, "Pt": -1.5, "Ga": 0.02}, "charges_of_unlike_sites_e": {"Ga1": -0.33, "Ga2": 0.19}, "mean_basin_volumes_Å3": {"Ca": 14.1, "Pt": 27.3, "Ga": 18.4}}, "structure": {"cell": {"a": 4.23, "c": 10.789}, "sites": [["Ca", "2a", 0, 0, 0], ["Pt", "2a", 0, 0, 0.3777], ["Ga", "2a", 0, 0, 0.6051], ["Ga", "4b", 0, 0.5, 0.2515]], "relaxed_in": "r²SCAN", "starting_structure": "a calculated one from the Materials Project"}, "ground_state": {"method": "r²SCAN", "program": "our DFT code", "energy_above_hull_meV_per_atom": 27, "magnetic_order": "none"}, "notes_on_the_results": {"notes": ["The remaining notes are on the crystal's structure and ground state.", "The crystal lies 27 meV per atom above another structure of this formula, one built by analogy with a form of EuPdGa₃, in space group Cmcm."]}, "run_times": {"this_property": ["Our DFT code, r²SCAN single point with Bader charges (5 atoms, 864 k-points): 19 s on 4 vCPUs (AMD EPYC)."]}}